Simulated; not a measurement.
{"formula": "NiRh12Ir3", "space_group": "P4/mmm", "property": "magnetic ground state among collinear orders", "method": {"name": "r²SCAN", "program": "dft", "known_error": "On metals of V to Ni other than oxides and halides in our tests, it told rightly whether a magnet has a net moment or is an antiferromagnet in 82 of 96, made strong magnets' net moments 14% too large on average, and gave moments to 13 of 22 that have no magnetic order. Its competing phases and elements may have used any of our builds. Put on one zero, their energies agreed within 0.13 meV per atom in nine of ten, but about one magnetic run in fifty ended in another state."}, "notes": ["The moments are spins alone, and a site's is that within a sphere whose radius is about 0.4 of its atom's shortest bond.", "A label such as Rh1 counts that element's sites, in the structure's order.", "The values with spin–orbit coupling rest on a further run, with no atom moved and the spins started along c. All the others leave it out.", "Moments that are too large can reverse the polarisation's sign, as they do in iron.", "In our tests r²SCAN made most magnetic metals' net moments too large, a few by over half. A weak moment can be several times too large, and even a large one may not be real."], "caution": "Some of these results are doubtful; see the notes after them.", "structure": {"cell": {"a": 3.797, "c": 15.148}, "sites": [["Ni", "1a", 0, 0, 0], ["Rh", "1c", 0.5, 0.5, 0], ["Rh", "1d", 0.5, 0.5, 0.5], ["Rh", "2h", 0.5, 0.5, 0.2487], ["Rh", "4i", 0, 0.5, 0.1225], ["Rh", "4i", 0, 0.5, 0.3738], ["Ir", "1b", 0, 0, 0.5], ["Ir", "2g", 0, 0, 0.2468]], "relaxed_in": "r²SCAN", "starting_structure": "a calculated one from the Alexandria database"}, "values": {"magnetic_order": "ferromagnetic", "kind_of_order_is_decided_in_this_method": false, "net_moment_μB_per_formula_unit": 1.98, "magnetisation_T": 0.11, "site_moments_μB": {"Ni": 0.9, "Rh1": 0.4, "Rh2": -0.03, "Rh3": 0.06, "Rh4": 0.21, "Rh5": -0.03}, "spin_polarisation_at_fermi_level_percent": -3, "with_spin_orbit": {"sizes_of_spin_moments_μB": {"Ni": 0.91, "Rh": {"from": 0.01, "to": 0.42}}, "net_spin_moment_μB_per_formula_unit": 2.19}, "without_it_on_the_same_k_points": {"sizes_of_spin_moments_μB": {"Ni": 0.92, "Rh": {"from": 0.0, "to": 0.44}}, "net_spin_moment_μB_per_formula_unit": 2.32}, "list_of_orders": [{"order": "parallel spins", "energy_meV_per_magnetic_atom": 0}, {"order": "spins opposed in none of the Ni–Ni pairs at 3.80 Å and all at 15.14 Å", "energy_meV_per_magnetic_atom": 11.9}, {"order": "spins opposed in half of the Ni–Ni pairs at 3.80 Å and none at 15.14 Å (no moment on Rh)", "energy_meV_per_magnetic_atom": 25}, {"order": "spins opposed in half of the Ni–Ni pairs at 3.80 Å and all at 15.14 Å (no moment on Rh)", "energy_meV_per_magnetic_atom": 31}]}, "ground_state": {"method": "r²SCAN", "program": "dft", "energy_above_hull_meV_per_atom": 18}, "notes_on_the_results": {"notes": ["By their coarse meshes of k-points, the list's energies can be several meV off.", "The polarisation is averaged over about 0.1 eV, and is negative since it favours the minority spin.", "The magnetic order is undecided, since the lowest states are too close to rank with confidence. One of them has opposed spins and no net moment, and the values are for another.", "This is the lowest state found from 11 collinear starts. The list's distances and energies, per Ni, are from rougher runs with fewer k-points, on the structure relaxed from parallel spins. With the two compared states relaxed and with the full k-points, the best other state lies 1.8 meV per Ni higher. The list leaves out further states, from +51 up."]}}